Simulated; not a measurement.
{"formula": "RbLaNb2O7", "space_group": "Imma", "property": "Seebeck coefficient against doping and temperature", "of": {"carriers": "electrons"}, "method": {"name": "Boltzmann equation at a constant relaxation time, on r²SCAN's bands with spin–orbit coupling", "program": "The DFT code and BoltzTraP2 26.3.1", "known_error": "In our only tests with gaps over 1 eV in r²SCAN, on three oxides and TiCoSb, whose gaps reach 2.2 eV, it fell short of all 14 measured coefficients, typically by a third. Our checks add no k-points between the lines that a note describes, so a value can occasionally be off by several times what they show, above all where many bands cross near an edge, as in a supercell."}, "notes": ["Each mass is that of one parabolic band with as many electrons and the same conductivity or Seebeck coefficient.", "While one sign of carrier conducts, the coefficient depends on how the relaxation time changes with energy, and not on its length. The second set of values has scattering in proportion to the density of states, which in doped crystals missed measurements by more, nearly always falling short, and sometimes had the wrong sign.", "The highest power factor is sought among the dopings of 10¹⁷ to 10²¹ per cm³ that give the coefficient the carriers' own sign, and leave the Fermi level within 0.5 eV of the gap.", "Doping only moves the Fermi level in the static crystal's bands, which is crude at 10²¹ per cm³. Phonon drag and polarons are left out, and whether the crystal can be so doped or so heated isn't calculated.", "The remaining notes are on the crystal's structure and ground state.", "The gap in r²SCAN is typically 20 to 30% too narrow, by our tests."], "caution": "Some of these results are doubtful; see the notes after them.", "structure": {"cell": {"a": 5.481, "b": 22.207, "c": 5.519}, "sites": [["Rb", "4a", 0, 0, 0], ["La", "4e", 0, 0.25, 0.013], ["Nb", "8h", 0, 0.1468, 0.5045], ["O", "4e", 0, 0.25, 0.4395], ["O", "8g", 0.25, 0.1559, 0.25], ["O", "8g", 0.25, 0.6748, 0.25], ["O", "8h", 0, 0.068, 0.5495]], "relaxed_in": "r²SCAN", "starting_structure": "a calculated one from the Materials Project"}, "values": {"net_doping_per_cm3": [1e+18, 1e+19, 1e+20, 1e+21], "seebeck_coefficient_microvolt_per_K": {"300 K": [-549, -351, -154, -22], "600 K": [-609, -411, -213, -45], "900 K": [-644, -446, -248, -67]}, "seebeck_coefficient_with_scattering_by_density_of_states_microvolt_per_K": {"300 K": [-546, -347, -151, -18], "600 K": [-604, -405, -207, -37], "900 K": [-636, -438, -240, -55]}, "seebeck_coefficient_by_axis_microvolt_per_K": {"a": {"300 K": [-549, -351, -154, -22], "600 K": [-609, -410, -213, -45], "900 K": [-644, -446, -248, -67]}, "b": {"300 K": [-455, -256, -58, null], "600 K": [-511, -312, -112, null], "900 K": [-544, -346, -146, null]}, "c": {"300 K": [-549, -351, -154, -23], "600 K": [-609, -411, -213, -45], "900 K": [-644, -446, -248, -67]}}, "conductivity_over_relaxation_time_1e18_per_ohm_m_s": {"300 K": [0.045, 0.45, 4.4, 38], "600 K": [0.043, 0.43, 4.3, 38], "900 K": [0.042, 0.42, 4.1, 37]}, "conductivity_over_relaxation_time_by_axis_1e18_per_ohm_m_s": {"a": {"300 K": [0.071, 0.71, 7.0, 60], "600 K": [0.069, 0.69, 6.8, 60], "900 K": [0.066, 0.66, 6.6, 58]}, "b": {"300 K": [7.5e-06, 7e-05, 0.00039, null], "600 K": [3.4e-06, 3.2e-05, 0.00023, null], "900 K": [2e-06, 2e-05, 0.00016, null]}, "c": {"300 K": [0.063, 0.63, 6.2, 54], "600 K": [0.061, 0.61, 6.0, 53], "900 K": [0.059, 0.59, 5.9, 52]}}, "fermi_level_above_the_conduction_band_bottom_eV": {"300 K": [-0.11, -0.05, 0.03, 0.3], "600 K": [-0.26, -0.14, -0.01, 0.3], "900 K": [-0.42, -0.25, -0.05, 0.29]}, "conductivity_mass_in_electron_masses": {"300 K": [0.63, 0.63, 0.64, 0.74], "600 K": [0.65, 0.65, 0.66, 0.75], "900 K": [0.67, 0.67, 0.68, 0.76]}, "seebeck_mass_in_electron_masses": {"300 K": [1.5, 1.5, 1.4, 0.75], "600 K": [1.2, 1.2, 1.2, 0.76], "900 K": [1.1, 1.1, 1.0, 0.76]}, "highest_power_factor_over_relaxation_time_1e10_W_per_m_K2_s": {"300 K": 11, "600 K": 20, "900 K": 30}, "doping_at_that_power_factor_per_cm3": {"300 K": 9e+19, "600 K": 2e+20, "900 K": 2e+20}, "seebeck_coefficient_at_that_power_factor_microvolt_per_K": {"300 K": -167, "600 K": -171, "900 K": -173}, "gap_of_these_bands_eV": 2.42}, "ground_state": {"method": "r²SCAN", "program": "dft", "energy_above_hull_meV_per_atom": 11, "magnetic_order": "none"}, "notes_on_the_results": {"notes": ["The bands have a gap of 2.42 eV, against a gap of 2.42 eV without spin–orbit coupling. r²SCAN puts empty f bands too low and filled ones too high, so these results would be unreliable if the narrow f bands of La lay near a band edge, which this calculation doesn't tell.", "Within 0.3 eV of their bottom, the conduction bands have minima at the zone-boundary point k = (0, 1, 0) (one valley) and at Γ (one valley). Here k is in the reciprocal axes of the conventional cell. Valleys with a barrier of under 15 meV between them count as one. Where two bands cross, the interpolation can make the crossing look like a valley.", "The sums count the calculated bands' states within 1.2 eV of the band edges, with BoltzTraP2's limit on the Fermi function's argument (fd._FD_XMAX) set to 60. For the second set, our script finds the mean squared velocity at each energy in bins of 0.005 meV, on up to eight randomly shifted k-meshes.", "BoltzTraP2 interpolated the bands from 253 k-points that symmetry leaves distinct, and misses further points near the edges by about 2 meV. The crystal's lattice planes lie up to 11.1 Å apart, so each k-point near a band edge was put on a line of 12 across the zone, at right angles to those planes. As a check, the sums were repeated with lines of half as many, and with a Fourier series that is smoother from one line to the next, each time with other random shifts. That changes the given tables of Seebeck coefficients and conductivities by 4% or less, with a coefficient's size taken as at least 86 μV/K and at most 500. Any that it changes by over 5%, or doesn't give, is null, as is an axis's coefficient wherever its conductivity is. So is any mass or power factor that rests on one, or itself changes by over 10%, or whose best doping isn't settled.", "The values without an axis are for grains of all orientations side by side. It can conduct under 5% as well along b as it does at best, so the coefficient there is of little use."]}, "run_times": {"this_property": ["r²SCAN+SOC single point with band energies, 3 runs (22 atoms, 25 k-points): from 20 s (bands at 32 k-points) to 72 s (bands at 73 k-points) on 16 vCPUs, summing to 2.3 min.", "r²SCAN+SOC single point with band energies (22 atoms, 25 k-points, bands at 130 k-points): 63 s on 16 vCPUs (Intel Xeon).", "BoltzTraP2, band interpolation and Boltzmann transport, 3 runs (22 atoms, 17 bands): from 23 s (164 irreducible k-points) to 25 s (253 irreducible k-points) on 4 vCPUs (AMD EPYC), summing to 71 s.", "BoltzTraP2, band interpolation and search for valleys (22 atoms, 17 bands, 129 irreducible k-points): 4 s on 4 vCPUs (AMD EPYC).", "Together these used 59 vCPU-minutes."]}}